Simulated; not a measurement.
{"formula": "Sr3Ag4Sn7", "space_group": "C2/m", "property": "Mössbauer parameters", "of": {"nucleus": "119Sn"}, "method": {"name": "r²SCAN", "program": "dft", "known_error": "In our tests its isomer shifts missed 27 measured ones by 0.12 mm/s on average, and its splittings were typically a quarter off, and too large for tin(II)."}, "notes": ["The parameters are for atoms at rest. Velocities are for the γ ray of 23.87 keV. The splitting has the sign of eQVzz, for the excited level's tabulated quadrupole moment Q of −132 mb (Stone, IAEA, INDC(NDS)-0833, 2021). A site's number counts its element's sites in the structure's order.", "The isomer shift is against CaSnO₃ or SnO₂, from the density at the nucleus by a straight line that is fitted to the measured shifts of 27 sites. How well it ranks similar crystals hasn't been tested.", "Spin–orbit coupling is left out, which can move the gradients at and beside Sn. In our tests it moved some heavy elements' by next to nothing, and Bi's in Bi₂Se₃ by over half.", "Where the asymmetry is near 1, the signs and Vzz's axis say little.", "The remaining notes are on the crystal's structure and ground state.", "r²SCAN puts grey tin, the reference for Sn, about 0.1 eV per atom too far below white tin, the metal (against the real difference in Mehl et al., arXiv:2010.07168). So a metal's formation energy can be about 0.1 eV too high for each Sn atom, as our fit to measured intermetallics also finds, with a wide scatter. That changes its energy above the hull only where elemental Sn is a competing phase."], "values": {"sites": {"Sn1": {"isomer_shift_mm_per_s": 2.58, "quadrupole_splitting_mm_per_s": 1.75, "Vzz_1e21_V_per_m2": -19.9, "asymmetry": 0.62, "Vzz_axis": "at 28° to its shortest bond (to Ag)"}, "Sn2": {"isomer_shift_mm_per_s": 2.3, "quadrupole_splitting_mm_per_s": 1.55, "Vzz_1e21_V_per_m2": -18.7, "asymmetry": 0.05, "Vzz_axis": "at 43° to its shortest bond (to Ag)"}, "Sn3": {"isomer_shift_mm_per_s": 1.96, "quadrupole_splitting_mm_per_s": -0.51, "Vzz_1e21_V_per_m2": 6.16, "asymmetry": 0.2, "Vzz_axis": "towards a neighbouring Sn"}, "Sn4": {"isomer_shift_mm_per_s": 2.39, "quadrupole_splitting_mm_per_s": -1.1, "Vzz_1e21_V_per_m2": 11.6, "asymmetry": 0.96, "Vzz_axis": "along b"}}, "mean_isomer_shift_mm_per_s": 2.27}, "structure": {"cell": {"a": 17.436, "b": 4.81, "c": 10.844, "beta": 126.29}, "sites": [["Sr", "2a", 0, 0, 0], ["Sr", "4i", 0.3097, 0, 0.3206], ["Ag", "4i", 0.1436, 0, 0.4182], ["Ag", "4i", 0.3416, 0, 0.9591], ["Sn", "2c", 0, 0, 0.5], ["Sn", "4i", 0.1594, 0, 0.8976], ["Sn", "4i", 0.3388, 0, 0.7036], ["Sn", "4i", 0.4917, 0, 0.2838]], "relaxed_in": "r²SCAN", "starting_structure": "a calculated one from the Alexandria database"}, "ground_state": {"method": "r²SCAN", "program": "dft", "energy_above_hull_meV_per_atom": 35, "magnetic_order": "none"}, "notes_on_the_results": {"notes": ["At Sn3, a coarser mesh of k-points changes the quadrupole splitting by 0.04 mm/s.", "By Löwdin's projections, Sn1's valence shell holds 1.57 s and 2.57 p electrons, of which the p orbital along the axis of Vzz holds 1.09 electrons, and the two across it 0.74 each on average; Sn2's valence shell holds 1.53 s and 2.83 p electrons, of which the p orbital along the axis of Vzz holds 1.14 electrons, and the two across it 0.85 each on average; Sn4's valence shell holds 1.49 s and 2.65 p electrons, of which the p orbital along the axis of Vzz holds 0.81 electrons, and the two across it 0.92 each on average. These counts move charge from anions to cations, so they compare only between sites with like neighbours, and to about 0.03 electron. In our tests such counts followed large changes of a gradient, but not always those of about 10%. In a few test crystals an s electron was worth about +3.6 mm/s of shift, and a p electron −0.4."]}, "run_times": {"this_property": ["r²SCAN single point with electric field gradients, 2 runs (14 atoms): 16 s (240 k-points) and 36 s (648 k-points) on 16 vCPUs (AMD EPYC).", "r²SCAN single point (14 atoms, 240 k-points): 27 s on 16 vCPUs (AMD EPYC).", "Together these used 21 vCPU-minutes."]}}